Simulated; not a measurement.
{"formula": "BaHfSeS2", "space_group": "P4/mmm", "property": "dielectric response", "method": {"name": "r²SCAN perturbation theory for the field, and r²SCAN+rVV10 finite displacements for the vibrations, at 0 K", "program": "dft", "known_error": "In our tests against measurements, in r²SCAN, electronic permittivities over 5, in transition metals' compounds, were typically 16% too high (12 crystals)."}, "notes": ["In our tests on crystals that have gaps under 1.5 eV and no Pb or Bi, the electronic permittivity was up to 40% off.", "The indices and the reflectance, at normal incidence, hold well below the gap and above the vibrations, and the polarisability is by Clausius and Mossotti's relation. A single permittivity is a mean over directions, and the single index and the reflectance follow from the mean electronic permittivity. The principal indices are listed lowest first, and the birefringence is their spread.", "Tensors have x along a and y in the plane of a and b, and a Born tensor is that of the atom at its site's listed position, with a row for each direction of the field.", "The listed frequencies are harmonic, at Γ and transverse, with each degenerate set given once, and a negative one is imaginary. Stability away from Γ wasn't calculated.", "The values leave out spin–orbit coupling.", "The remaining notes are on the crystal's structure and ground state.", "With spin–orbit coupling a gap in r²SCAN+rVV10 is usually too narrow, so it needn't be nearer the real one than the gap without."], "caution": "Some of these results are doubtful; see the notes after them.", "values": {"static_permittivity": null, "electronic_permittivity": 8.47, "ionic_permittivity": null, "refractive_index": 2.91, "principal_refractive_indices": [2.906, 2.906, 2.917], "birefringence": 0.011, "reflectance_below_the_gap": 0.239, "electronic_polarisability_Å3_per_formula_unit": 22.0, "static_permittivity_tensor": null, "electronic_permittivity_tensor": [[8.45, 0, 0], [0, 8.45, 0], [0, 0, 8.51]], "born_charges_e": [{"site": "Ba", "mean": 2.91, "tensor": [[2.94, 0, 0], [0, 2.94, 0], [0, 0, 2.86]]}, {"site": "Hf", "mean": 7.76, "tensor": [[7.92, 0, 0], [0, 7.92, 0], [0, 0, 7.43]]}, {"site": "Se", "mean": -3.39, "tensor": [[-2.22, 0, 0], [0, -2.22, 0], [0, 0, -5.73]]}, {"site": "S", "mean": -3.64, "tensor": [[-6.57, 0, 0], [0, -2.08, 0], [0, 0, -2.28]]}], "infrared_active_frequencies_cm-1": [-6, 40, 55, 72, 80, 238, 333], "permittivity_that_each_adds": null, "other_optical_frequencies_cm-1": [65], "highest_polar_longitudinal_frequency_cm-1": 421}, "structure": {"cell": {"a": 4.964, "c": 5.233}, "sites": [["Ba", "1a", 0, 0, 0], ["Hf", "1d", 0.5, 0.5, 0.5], ["Se", "1c", 0.5, 0.5, 0], ["S", "2e", 0, 0.5, 0.5]], "relaxed_in": "r²SCAN+rVV10", "starting_structure": "a calculated one from the Alexandria database"}, "ground_state": {"method": "r²SCAN+rVV10", "program": "dft", "energy_above_hull_meV_per_atom": 58, "magnetic_order": "none"}, "notes_on_the_results": {"notes": ["The least direct gap is only 1.17 eV in r²SCAN+rVV10, whose gaps are usually too narrow, so the electronic permittivity and the figures that grow with it may be too large. In our tests r²SCAN's ε∞ was 7% above measurement in GaAs, but 29% in Cu₂O, whose band edge has d states.", "The static permittivity is too unsure to count as a result. A polar vibration, at 6i cm⁻¹, is too near zero to tell whether the crystal would distort, since for such a vibration a real frequency under 20 cm⁻¹ can't be told from an imaginary one. From the electrons and the real vibrations alone, the static permittivity would be 119 in the plane of a and b and 56.7 along c, with a mean of 98.5. That leaves out a polar vibration that came out imaginary or at zero, so a real crystal's value may be far higher for a field along that vibration's dipole.", "The lowest optical vibration's kinetic energy is 64% Ba and 21% S, and the highest one's 95% S.", "The structure's symmetry forbids piezoelectricity.", "The remaining notes are on the crystal's structure and ground state.", "At its size, the gap in r²SCAN+rVV10 is typically 20 to 40% too narrow, by our tests, and can be under half the real one."]}, "run_times": {"this_property": ["r²SCAN+rVV10 finite-difference Γ-point phonons with their ground state, 2 runs (5 atoms): 17 s (192 k-points) and 76 s (686 k-points) on 16 vCPUs.", "r²SCAN DFPT permittivity and Born charges with their ground state (5 atoms, 192 k-points, 1,584-point k-mesh for the density and further k-points of its own for the field's response): 2.8 min on 4 vCPUs (Intel Xeon).", "Together these used 36 vCPU-minutes."]}}